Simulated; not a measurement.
{"material": "amorphous Fe₅₀Sn₅₀", "nominal_atomic_percent": {"Fe": 50.0, "Sn": 50.0}, "how_its_cells_were_made": "The learned potential PET-OMat-S 1.0 cooled 4 melts of about 100 atoms (starting temperature 1200 to 1300 K) at 9.4 to 10 K/ps, with its pressure corrected to DFT's, to 45% of their starting temperature, and then to 300 K in a few ps. VASP, in r²SCAN at one k-point, with collinear spin from a ferromagnetic start, then relaxed each glass's atoms and volume at 0 K. So fast a quench leaves more disorder than a real glass has, and the composition may really crystallise or unmix.", "caution": "Some of these results are doubtful; see the notes after them.", "cell": "Number 3 of 4. One cell's values scatter about the glass's.", "atoms_in_the_cell": {"Fe": 50, "Sn": 50}, "structure": {"method": "A learned potential's quench, relaxed in r²SCAN by VASP.", "cubic_cell_side_angstrom": 12.485, "positions_angstrom": {"Fe": [[3.95, 11.34, 0.56], [10.6, 4.86, 0.53], [6.36, 10.04, 4.06], [0.15, 7.34, 4.0], [4.41, 6.7, 7.62], [0.24, 5.93, 1.77], [11.67, 6.73, 8.01], [5.07, 11.91, 2.69], [5.38, 8.51, 9.09], [11.02, 5.29, 10.42], [2.58, 4.99, 1.48], [11.62, 4.92, 4.01], [2.49, 7.24, 5.15], [0.76, 6.33, 10.05], [6.84, 0.21, 4.27], [9.29, 8.04, 7.52], [0.1, 8.38, 1.85], [7.83, 8.01, 9.72], [6.55, 1.52, 2.15], [7.36, 9.62, 7.99], [4.38, 1.14, 1.17], [8.6, 0.65, 6.07], [1.71, 5.3, 3.84], [10.6, 3.08, 2.25], [10.7, 5.01, 6.4], [0.48, 8.34, 6.29], [0.49, 5.8, 5.99], [9.18, 4.55, 3.59], [6.39, 1.21, 6.91], [7.84, 8.81, 5.62], [10.67, 12.1, 5.3], [2.34, 7.43, 2.44], [10.8, 7.27, 5.71], [1.85, 6.56, 7.81], [6.23, 0.71, 9.82], [7.84, 12.14, 8.3], [6.83, 11.22, 6.17], [1.86, 6.84, 0.05], [4.02, 5.91, 3.31], [8.65, 10.96, 4.29], [11.2, 9.5, 7.66], [0.59, 8.46, 8.95], [0.65, 3.47, 5.38], [6.86, 7.09, 7.52], [6.06, 12.16, 12.18], [9.32, 10.23, 9.24], [10.45, 7.91, 9.74], [9.22, 10.62, 6.67], [5.39, 9.21, 6.73], [7.06, 10.69, 10.26]], "Sn": [[7.3, 2.83, 4.66], [10.34, 6.81, 2.54], [11.77, 7.43, 12.01], [6.04, 4.37, 7.01], [11.25, 10.45, 0.86], [5.33, 9.44, 11.71], [0.79, 3.23, 2.54], [0.24, 1.45, 9.55], [10.95, 9.58, 4.5], [8.39, 6.12, 5.5], [0.66, 4.44, 11.99], [7.5, 11.39, 1.78], [10.6, 0.03, 8.05], [1.97, 11.06, 9.4], [9.04, 5.52, 8.63], [9.49, 0.74, 3.05], [8.82, 9.36, 11.91], [2.18, 12.31, 2.31], [0.42, 0.85, 4.46], [0.62, 11.18, 6.61], [11.7, 10.44, 10.38], [5.16, 11.31, 8.37], [8.74, 6.28, 11.71], [8.66, 0.19, 10.99], [4.12, 11.02, 5.16], [4.42, 2.21, 8.51], [5.44, 7.4, 4.95], [5.97, 5.95, 10.04], [3.15, 4.77, 9.45], [3.15, 4.73, 6.0], [2.98, 7.86, 10.26], [4.44, 9.22, 2.36], [2.88, 8.97, 7.28], [0.17, 4.2, 8.24], [2.06, 1.67, 6.92], [10.6, 2.56, 11.51], [6.72, 5.76, 2.63], [1.61, 9.64, 3.87], [8.26, 3.63, 1.17], [3.45, 3.31, 12.06], [6.32, 2.41, 11.88], [4.38, 1.41, 4.69], [1.97, 9.59, 0.44], [4.54, 3.44, 2.62], [10.42, 2.64, 5.26], [8.0, 8.48, 2.69], [3.68, 0.48, 11.0], [8.28, 2.35, 8.47], [4.55, 6.66, 0.55], [11.99, 0.89, 1.05]]}}, "density": {"method": "The volume that VASP's r²SCAN gave after the learned potential's quench.", "known_error": "Against 31 measured amorphous metals it was 3% high on average, and its root-mean-square error in a change was 9%.", "g_per_cm3": 7.45}, "notes_on_the_results": {"caution": ["Some or all of this alloy's cells have partly unmixed, into domains about as wide as a cell. So the values can depend on the cell's size, and needn't be a uniform glass's."]}}